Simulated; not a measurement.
{"formula": "Cs2Sn2SeS2", "space_group": "C2/m", "property": "spin–orbit splittings at the band edges", "method": {"name": "r²SCAN with spin–orbit coupling", "program": "dft", "known_error": "In our tests on 11 semiconductors with no atom heavier than tellurium, r²SCAN's split-off energies were typically 5% under the measured ones (in Carrier and Wei, arXiv:cond-mat/0403409), while its gaps are usually too narrow, and its spin splittings have had only one test against measurement (Sakano et al., arXiv:1205.3005)."}, "notes": ["The bands, and so the gap, were made self-consistent with spin–orbit coupling, with no atom moved.", "The crystal has an inversion, which with time reversal keeps every level twofold, so no band's spins are split.", "Coordinates of k are in the reciprocal axes of the conventional cell."], "caution": "The crystal's structure or ground state is in some doubt; see the notes after the results.", "structure": {"cell": {"a": 13.615, "b": 3.99, "c": 10.055, "beta": 122.24}, "sites": [["Cs", "4i", 0.4452, 0, 0.6655], ["Sn", "4i", 0.2284, 0, 0.1198], ["Se", "2a", 0, 0, 0], ["S", "4i", 0.1962, 0, 0.6797]], "relaxed_in": "r²SCAN+rVV10", "starting_structure": "a calculated one from the Alexandria database"}, "values": {"r²SCAN_gap_without_the_coupling_eV": 0.73, "r²SCAN_gap_with_the_coupling_eV": 0.72, "valence_top_at": "near k = (0, 0.1, 0.01)", "conduction_bottom_at": "zone-boundary point k = (0.5, 0.5, −0.5)", "valence_spin_splitting_meV": 0, "valence_spin_splitting_coefficient_α_eV_Å": 0, "conduction_spin_splitting_meV": 0, "conduction_spin_splitting_coefficient_α_eV_Å": 0}, "ground_state": {"method": "r²SCAN+rVV10", "program": "dft", "energy_above_hull_meV_per_atom": 59, "magnetic_order": "none"}, "notes_on_the_results": {"notes": ["Without the coupling, neither edge is a threefold level that lies clear of the other bands, so no split-off energy is given.", "The remaining notes are on the crystal's structure and ground state.", "At its size, the gap in r²SCAN+rVV10 is typically 20 to 40% too narrow, by our tests, and can be under half the real one."]}, "run_times": {"this_property": ["r²SCAN single point, 2 runs (7 atoms): 6 s (48 k-points) and 14 s (180 k-points) on 4 vCPUs (Intel Xeon).", "r²SCAN single point with band energies (7 atoms, 108 k-points, bands at 179 k-points): 9 s on 16 vCPUs (Intel Xeon).", "r²SCAN single point with band energies, 2 runs (7 atoms, 108 k-points): 15 s (bands at 51 k-points) and 26 s (bands at 15 k-points) on 4 vCPUs (Intel Xeon).", "r²SCAN+SOC single point with band energies (7 atoms, 81 k-points, with a search for the band edges over many further k-points): 17 s on 16 vCPUs (Intel Xeon).", "Together these used 11 vCPU-minutes."]}}